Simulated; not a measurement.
{"formula": "Hf3Mn2In3", "space_group": "P-62m", "property": "magnetic moments under pressure", "method": {"name": "r²SCAN, from cells of slightly less and more volume with the shape and atoms relaxed, at 0 K", "program": "dft", "known_error": "In our tests of r²SCAN on three strongly magnetic metals, the net moment's fall with pressure was within 12% of the measured one in two of them, but three times too small in YFe₂, and in 29 crystals whose d ln m/d ln V was 1 or more, another meta-GGA found no magnetic order in half, and typically differed by a factor of two in the rest."}, "notes": ["The values leave out spin–orbit coupling.", "The remaining notes are on the crystal's structure and ground state.", "r²SCAN can give a metal moments that are too large, or that the real one lacks, and can choose the wrong order."], "values": {"log_moment_slope_with_log_volume": 1.2, "hydrostatic_bulk_modulus_GPa": 92.9}, "structure": {"cell": {"a": 7.41, "c": 3.323}, "sites": [["Hf", "3f", 0.4158, 0, 0], ["Mn", "2d", "1/3", "2/3", 0.5], ["In", "3g", 0.7622, 0, 0.5]], "relaxed_in": "r²SCAN", "starting_structure": "a calculated one from the Alexandria database"}, "ground_state": {"method": "r²SCAN", "program": "dft", "energy_above_hull_meV_per_atom": 49, "magnetic_order": "ferromagnetic"}, "notes_on_the_results": {"notes": ["With 2% less and more volume (steps of 0.02 in ln V), and the shape and atoms relaxed, in the same magnetic order, the pressure changes by +1.97 and −1.75 GPa, which is a bulk modulus of 92.9 GPa. Each 1% of volume changes a by 0.44% and c by 0.12%.", "The integral of the spin density's size, which is 1.08 μB per atom, changes by −2.48% when squeezed and by +2.32% when stretched, so d ln m/d ln V is 1.20. The net moment changes by −0.179 and +0.192 μB per formula unit."]}, "run_times": {"this_property": ["r²SCAN relaxation in a fixed cell, 7 runs (8 atoms, 735 k-points, spin-polarised): from 15 s to 54 s (both of those: 3 steps) on 16 vCPUs, summing to 3.5 min."]}}